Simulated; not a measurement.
{"formula": "Zr2MnFe", "space_group": "P4/mmm", "property": "magnetic ground state among collinear orders", "method": {"name": "r²SCAN", "program": "dft", "known_error": "On metals of V to Ni other than oxides and halides in our tests, it told rightly whether a magnet has a net moment or is an antiferromagnet in 82 of 96, made strong magnets' net moments 14% too large on average, and gave moments to 13 of 22 that have no magnetic order. Its competing phases and elements may have used any of our builds. Put on one zero, their energies agreed within 0.13 meV per atom in nine of ten, but about one magnetic run in fifty ended in another state."}, "notes": ["The moments are spins alone, and a site's is that within a sphere whose radius is about 0.4 of its atom's shortest bond.", "Moments that are too large can reverse the polarisation's sign, as they do in iron.", "r²SCAN puts the magnetic metals Cr, Fe and Co too low in energy beside many of their compounds, so one that has been made can seem unstable, most of all where that element is among its competing phases.", "In our tests r²SCAN made most magnetic metals' net moments too large, a few by over half. A weak moment can be several times too large, and even a large one may not be real."], "caution": "Some of these results are doubtful; see the notes after them.", "structure": {"cell": {"a": 4.652, "c": 3.287}, "sites": [["Zr", "2e", 0, 0.5, 0.5], ["Mn", "1a", 0, 0, 0], ["Fe", "1c", 0.5, 0.5, 0]], "relaxed_in": "r²SCAN", "starting_structure": "a calculated one from the Alexandria database"}, "values": {"magnetic_order": "ferrimagnetic", "kind_of_order_is_decided_in_this_method": true, "net_moment_μB_per_formula_unit": 3.49, "magnetisation_T": 0.57, "site_moments_μB": {"Zr": -0.61, "Mn": 3.4, "Fe": 2.32}, "spin_polarisation_at_fermi_level_percent": -43, "list_of_orders": [{"order": "parallel spins on Mn and Fe with Zr opposed", "energy_meV_per_magnetic_atom": 0}, {"order": "spins opposed in half of the Fe–Mn pairs at 3.28 Å, none of the Mn–Mn pairs at 3.29 Å and none of the Fe–Fe pairs at 3.29 Å", "energy_meV_per_magnetic_atom": 54}, {"order": "spins opposed in 1/4 of the Fe–Mn pairs at 3.28 Å, none of the Mn–Mn pairs at 3.29 Å and none of the Fe–Fe pairs at 3.29 Å", "energy_meV_per_magnetic_atom": 60}, {"order": "Fe opposed to Mn (spins opposed in all of the Fe–Mn pairs at 3.28 Å, none of the Mn–Mn pairs at 3.29 Å and none of the Fe–Fe pairs at 3.29 Å) (1.3 μB on Fe)", "energy_meV_per_magnetic_atom": 214}]}, "ground_state": {"method": "r²SCAN", "program": "dft", "energy_above_hull_meV_per_atom": 138}, "notes_on_the_results": {"notes": ["By their coarse meshes of k-points, the list's energies can be several meV off.", "The polarisation is averaged over about 0.1 eV, and is negative since it favours the minority spin.", "Another structure of this formula, one built by analogy with a form of Zr₂TcFe, in space group Fm-3m, lies 13 meV per atom below the crystal.", "This is the lowest state found from 18 collinear starts. The list's distances and energies, per Mn or Fe atom, are from rougher runs with fewer k-points, on the structure relaxed from parallel spins. With the two compared states relaxed and with the full k-points, the best other state whose large spins aren't parallel lies 40 meV per Mn or Fe atom higher. The list leaves out further states, from +69 up."]}}